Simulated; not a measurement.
{"formula": "C20H15I2NO", "space_group": "P-1", "property": "electric field gradients and quadrupole couplings", "method": {"name": "r²SCAN+rVV10", "program": "dft", "known_error": "In our tests on 74 crystals, 83 quadrupole couplings of various elements lay typically 10% from the measured ones, and within 25% four times in five, though small ones can be far off."}, "notes": ["The gradients are for atoms at rest. Vzz is the tensor's principal value of largest size. A coupling is the size of eQVzz/h, for the isotope's tabulated quadrupole moment Q (Stone, IAEA, INDC(NDS)-0833, 2021). A site's number counts its element's sites in the structure's order.", "Spin–orbit coupling is left out, which can move the gradients at and beside I. In our tests it moved some heavy elements' by next to nothing, and Bi's in Bi₂Se₃ by over half.", "Our tests had no ²H, and no ¹⁴N in a molecule. Where water or a CH₃, NH₃ or NH₄ group turns, a measured coupling is an average, and can be far smaller.", "The remaining notes are on the crystal's structure and ground state.", "In a crystal of molecules, the gap in r²SCAN+rVV10 was typically 35 to 45% narrower than by G₀W₀ in our tests."], "values": {"sites": {"C1": {"Vzz_1e21_V_per_m2": 2.81, "asymmetry": 0.28}, "C2": {"Vzz_1e21_V_per_m2": 3.01, "asymmetry": 0.11}, "C3": {"Vzz_1e21_V_per_m2": 2.71, "asymmetry": 0.33}, "C4": {"Vzz_1e21_V_per_m2": -2.85, "asymmetry": 0.43}, "C5": {"Vzz_1e21_V_per_m2": 3.28, "asymmetry": 0.09}, "C6": {"Vzz_1e21_V_per_m2": 3.09, "asymmetry": 0.08}, "C7": {"Vzz_1e21_V_per_m2": 2.94, "asymmetry": 0.16}, "C8": {"Vzz_1e21_V_per_m2": -2.27, "asymmetry": 0.43}, "C9": {"Vzz_1e21_V_per_m2": 3.21, "asymmetry": 0.07}, "C10": {"Vzz_1e21_V_per_m2": 2.98, "asymmetry": 0.1}, "C11": {"Vzz_1e21_V_per_m2": 2.86, "asymmetry": 0.23}, "C12": {"Vzz_1e21_V_per_m2": 2.68, "asymmetry": 0.28}, "C13": {"Vzz_1e21_V_per_m2": 2.92, "asymmetry": 0.17}, "C14": {"Vzz_1e21_V_per_m2": 2.66, "asymmetry": 0.28}, "C15": {"Vzz_1e21_V_per_m2": 2.51, "asymmetry": 0.52}, "C16": {"Vzz_1e21_V_per_m2": -3.01, "asymmetry": 0.62}, "C17": {"Vzz_1e21_V_per_m2": 2.74, "asymmetry": 0.24}, "C18": {"Vzz_1e21_V_per_m2": 1.72, "asymmetry": 0.5}, "C19": {"Vzz_1e21_V_per_m2": 3.55, "asymmetry": 0.4}, "C20": {"Vzz_1e21_V_per_m2": 3.24, "asymmetry": 0.54}, "H1": {"Vzz_1e21_V_per_m2": 2.87, "asymmetry": 0.06, "isotope": "2H", "quadrupole_coupling_size_MHz": 0.198, "highest_NQR_line_MHz": 0.152}, "H2": {"Vzz_1e21_V_per_m2": 2.85, "asymmetry": 0.05, "isotope": "2H", "quadrupole_coupling_size_MHz": 0.197, "highest_NQR_line_MHz": 0.15}, "H3": {"Vzz_1e21_V_per_m2": 2.88, "asymmetry": 0.06, "isotope": "2H", "quadrupole_coupling_size_MHz": 0.199, "highest_NQR_line_MHz": 0.153}, "H4": {"Vzz_1e21_V_per_m2": 2.9, "asymmetry": 0.06, "isotope": "2H", "quadrupole_coupling_size_MHz": 0.201, "highest_NQR_line_MHz": 0.153}, "H5": {"Vzz_1e21_V_per_m2": 2.87, "asymmetry": 0.07, "isotope": "2H", "quadrupole_coupling_size_MHz": 0.198, "highest_NQR_line_MHz": 0.152}, "H6": {"Vzz_1e21_V_per_m2": 2.89, "asymmetry": 0.06, "isotope": "2H", "quadrupole_coupling_size_MHz": 0.2, "highest_NQR_line_MHz": 0.153}, "H7": {"Vzz_1e21_V_per_m2": 2.89, "asymmetry": 0.07, "isotope": "2H", "quadrupole_coupling_size_MHz": 0.2, "highest_NQR_line_MHz": 0.153}, "H8": {"Vzz_1e21_V_per_m2": 2.87, "asymmetry": 0.07, "isotope": "2H", "quadrupole_coupling_size_MHz": 0.198, "highest_NQR_line_MHz": 0.152}, "H9": {"Vzz_1e21_V_per_m2": 2.85, "asymmetry": 0.04, "isotope": "2H", "quadrupole_coupling_size_MHz": 0.197, "highest_NQR_line_MHz": 0.15}, "H10": {"Vzz_1e21_V_per_m2": 2.89, "asymmetry": 0.07, "isotope": "2H", "quadrupole_coupling_size_MHz": 0.199, "highest_NQR_line_MHz": 0.153}, "H11": {"Vzz_1e21_V_per_m2": 2.9, "asymmetry": 0.06, "isotope": "2H", "quadrupole_coupling_size_MHz": 0.201, "highest_NQR_line_MHz": 0.153}, "H12": {"Vzz_1e21_V_per_m2": 2.82, "asymmetry": 0.07, "isotope": "2H", "quadrupole_coupling_size_MHz": 0.195, "highest_NQR_line_MHz": 0.15}, "H13": {"Vzz_1e21_V_per_m2": 2.87, "asymmetry": 0.07, "isotope": "2H", "quadrupole_coupling_size_MHz": 0.198, "highest_NQR_line_MHz": 0.152}, "H14": {"Vzz_1e21_V_per_m2": 2.68, "asymmetry": 0.05, "isotope": "2H", "quadrupole_coupling_size_MHz": 0.185, "highest_NQR_line_MHz": 0.141}, "H15": {"Vzz_1e21_V_per_m2": 2.67, "asymmetry": 0.03, "isotope": "2H", "quadrupole_coupling_size_MHz": 0.184, "highest_NQR_line_MHz": 0.14}, "O": {"Vzz_1e21_V_per_m2": -14.6, "asymmetry": 0.23, "isotope": "17O", "quadrupole_coupling_size_MHz": 9.06, "highest_NQR_line_MHz": 2.69}, "N": {"Vzz_1e21_V_per_m2": -8.82, "asymmetry": 0.06, "isotope": "14N", "quadrupole_coupling_size_MHz": 4.36, "highest_NQR_line_MHz": 3.34}, "I1": {"Vzz_1e21_V_per_m2": 110, "asymmetry": 0.11, "Vzz_axis": "towards a neighbouring C", "isotope": "127I", "quadrupole_coupling_size_MHz": 1828, "highest_NQR_line_MHz": 547}, "I2": {"Vzz_1e21_V_per_m2": 107, "asymmetry": 0.09, "Vzz_axis": "towards a neighbouring C", "isotope": "127I", "quadrupole_coupling_size_MHz": 1786, "highest_NQR_line_MHz": 535}}}, "structure": {"cell": {"a": 8.967, "b": 10.283, "c": 10.799, "alpha": 95.24, "beta": 102.2, "gamma": 106.45}, "sites": [["C", "2i", 0.0532, 0.2019, 0.2095], ["C", "2i", 0.0705, 0.4006, 0.3545], ["C", "2i", 0.0951, 0.6427, 0.6663], ["C", "2i", 0.1133, 0.8382, 0.8154], ["C", "2i", 0.1449, 0.3213, 0.2941], ["C", "2i", 0.1526, 0.9705, 0.4114], ["C", "2i", 0.1651, 0.8743, 0.3181], ["C", "2i", 0.189, 0.762, 0.7517], ["C", "2i", 0.1993, 0.3849, 0.9743], ["C", "2i", 0.2252, 0.5185, 0.0321], ["C", "2i", 0.2398, 0.9868, 0.5378], ["C", "2i", 0.2569, 0.3612, 0.8676], ["C", "2i", 0.2656, 0.795, 0.3517], ["C", "2i", 0.3073, 0.6284, 0.9819], ["C", "2i", 0.34, 0.9076, 0.5722], ["C", "2i", 0.3405, 0.4719, 0.8191], ["C", "2i", 0.3521, 0.8115, 0.4781], ["C", "2i", 0.365, 0.6066, 0.8738], ["C", "2i", 0.4309, 0.9224, 0.7093], ["C", "2i", 0.45, 0.7272, 0.82], ["H", "2i", 0.0757, 0.0335, 0.3861], ["H", "2i", 0.1123, 0.1418, 0.1617], ["H", "2i", 0.0981, 0.862, 0.2192], ["H", "2i", 0.1415, 0.4956, 0.4182], ["H", "2i", 0.1551, 0.5839, 0.6179], ["H", "2i", 0.1353, 0.2984, 0.0127], ["H", "2i", 0.1798, 0.5359, 0.1154], ["H", "2i", 0.2305, 0.0625, 0.6103], ["H", "2i", 0.2741, 0.3518, 0.3096], ["H", "2i", 0.2364, 0.2572, 0.8226], ["H", "2i", 0.2778, 0.7208, 0.2795], ["H", "2i", 0.3262, 0.7333, 0.025], ["H", "2i", 0.4311, 0.7503, 0.5047], ["H", "2i", 0.4326, 0.0173, 0.765], ["H", "2i", 0.4455, 0.0756, 0.2839], ["O", "2i", 0.4059, 0.2446, 0.1753], ["N", "2i", 0.3588, 0.8044, 0.7693], ["I", "2i", 0.2447, 0.0069, 0.9604], ["I", "2i", 0.4139, 0.4267, 0.6516]], "relaxed_in": "r²SCAN+rVV10", "starting_structure": "a measured one from the Crystallography Open Database"}, "ground_state": {"method": "r²SCAN+rVV10", "program": "dft", "energy_above_hull_meV_per_atom": 236, "magnetic_order": "none"}, "notes_on_the_results": {"notes": ["By Löwdin's projections, I1's p orbital along the axis of Vzz holds 1.08 electrons, and the two across it 1.94 each on average; I2's p orbital along the axis of Vzz holds 1.12 electrons, and the two across it 1.94 each on average. These counts move charge from anions to cations, so they compare only between sites with like neighbours, and to about 0.03 electron. In our tests such counts followed large changes of a gradient, but not always those of about 10%."]}, "run_times": {"this_property": ["r²SCAN+rVV10 single point with electric field gradients (78 atoms, 48 k-points): 58 s on 16 vCPUs (Intel Xeon).", "r²SCAN+rVV10 single point (78 atoms, 48 k-points): 56 s on 16 vCPUs (AMD EPYC).", "Together these used 30 vCPU-minutes."]}}